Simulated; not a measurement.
{"formula": "Cd3ZnS4", "space_group": "P-43m", "property": "point defect", "of": {"defect": "F on S's site"}, "method": {"name": "r²SCAN supercell at one k-point, searched from several starting structures in PBEsol, corrected for its size, and set against HSE06's band edges", "program": "VASP 6.6.1, with our DFT code for the band edges and the permittivity, and pydefect 0.10.1 for the correction", "known_error": "Twenty donors' levels were 0.15 eV from measured ones on average, but the seven deeper than 0.1 eV were 0.4 off and the worst 1.4; formation energies were 0.5 eV off for Schottky and Frenkel pairs, nearly all in halides, and a like calculation of neutral oxygen vacancies was 0.8 eV off."}, "notes": ["Only the nearest neighbours are listed, so longer bonds may be left out.", "The remaining notes are on the crystal's structure and ground state.", "The gap in r²SCAN is typically 20 to 30% too narrow, by our tests."], "caution": "Some of these results are doubtful; see the notes after them.", "values": {"host_band_gap_eV": 2.33, "stable_charges": [1, -1], "transition_levels": [{"charges": "+1/-1", "above_valence_band_eV": 2.12, "below_conduction_band_eV": 0.21}], "formation_energy_with_fermi_level_at_valence_band_top_eV": {"+1": -0.88, "-1": 3.36}, "formation_energy_with_fermi_level_in_mid_gap_eV": 0.28, "growth_for_these_energies": {"favours_the_defect": "most", "chemical_potentials_from_elements_at_0_K_eV": {"F": -3.74, "S": -1.62}, "in_equilibrium_with": ["the phases into which the crystal would decompose, in its place", "elemental Cd", "solid CdS from the Materials Project", "solid CdF₂ from the Materials Project"]}}, "structure": {"cell": {"a": 5.753}, "sites": [["Cd", "3c", 0, 0.5, 0.5], ["Zn", "1a", 0, 0, 0], ["S", "4e", 0.2365, 0.2365, 0.2365]], "relaxed_in": "r²SCAN", "starting_structure": "a calculated one from the Materials Project"}, "ground_state": {"method": "r²SCAN", "program": "our DFT code", "energy_above_hull_meV_per_atom": 13, "magnetic_order": "none"}, "notes_on_the_results": {"notes": ["Charges from +1 to −3 were calculated, in a supercell of 48 atoms whose images lie 10.0 Å apart. There, at one mean-value k-point, away from Γ, VASP relaxed 22 defect structures with PBEsol, and then, with r²SCAN, the best at each charge that the defect held. A relaxation stops, often at its first step in the second functional, once it is predicted to gain under 4 meV more in the first or 8 meV in the second, and that gain is counted. One that runs out of steps may have up to 50 meV left. The size correction (after Kumagai and Oba) uses a static permittivity of 9.1.", "Aligned by the mean electrostatic potential, HSE06's valence-band top lies 0.40 eV below r²SCAN's, and its conduction-band bottom 0.19 eV above r²SCAN's, whose gap is 1.74 eV with the supercell's settings. Unless it is said below, a deep level stays put while those edges move, so its depth changes by that edge's shift.", "The level (+1/−1) takes more than one electron at once (negative U), and there the charge 0 lies 0.16 eV higher with its electron self-trapped (and its self-interaction taken out).", "At a charge of +1, it has 3 Cd at 2.35 Å, where S had 1 Zn at 2.36 Å and 3 Cd at 2.54 Å (of which 1 Zn is now 3.75 Å away), and lies 0.7 Å off the site. At a charge of −1, it has 1 Zn at 1.93 Å and 3 Cd at 2.43 to 2.68 Å, where S had 1 Zn at 2.36 Å and 3 Cd at 2.54 Å, and lies 0.9 Å off the site.", "These energies put the crystal 13 meV per atom above its competing phases of other formulas, which is within the functional's error, so it is taken as level with them, which narrows the chemical potentials' range or fixes them.", "These further numbers aren't settled. The distortion that traps the electron costs 1.18 eV, so that its light would peak at 1.10 eV.", "With the Fermi level at the valence-band top, the formation energy is 1.39 eV at a charge of 0 and 10.43 eV at −3. By these runs those charges are never stable, and in a larger cell the defect may not keep −3.", "F₂ is taken as no richer than at 1000 K and 1 bar, and all else is at 0 K. With the Fermi level less than 0.88 eV above the valence-band top its energy is below zero, so it would form until it had pushed the Fermi level back."]}, "run_times": {"this_property": ["Our DFT code, r²SCAN single point (8 atoms, 54 k-points): 11 s on 4 vCPUs (Intel Xeon).", "Our DFT code, HSE06 single point (8 atoms, 54 k-points): 15 s on 16 vCPUs (AMD EPYC).", "Our DFT code, r²SCAN single point with band energies (8 atoms, 5×5×5 k-mesh, bands at 4 k-points): 6 s on 4 vCPUs (AMD EPYC).", "Our DFT code, r²SCAN DFPT Γ-point phonons, permittivity and Born charges with their ground state (8 atoms, 5×5×5 k-mesh, further k-points of its own for the field's response): 21 s on 16 vCPUs (AMD EPYC).", "pydefect, finite-size charge corrections, 26 runs: 2 to 3 s each on 4 vCPUs, summing to 56 s.", "Its runs, timed or not, include those on the perfect crystal, and any on an element, but not those behind its hull of competing phases."]}}